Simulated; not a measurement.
{"formula": "B6P", "space_group": "R-3m", "property": "the elastic constants, and the bulk, shear and Young's moduli, in a hybrid", "method": {"name": "small strains in a hybrid, starting from the crystal as relaxed in r²SCANh", "program": "dft", "run_in": "r²SCANh", "as_run": ["The DFT code strained the relaxed crystal in r²SCANh. Its stresses are corrected for a coarse k-mesh by runs of r²SCAN."], "in_general": "The crystal is strained slightly along each independent direction, in the hybrid that relaxed it and its own magnetic order. Each cell's atoms are relaxed on a coarse k-mesh, and r²SCAN's change of stress on a fine one corrects for that, except in a magnetic or correlated insulator, or where a strain nearly closes r²SCAN's gap. The moduli are Hill's means at 0 K. The DFT code relaxes the crystal and each strained cell's atoms, and gives the stresses. Our own scripts combine them and fit the constants."}, "notes": ["The DFT code strained the relaxed crystal in r²SCANh. Its stresses are corrected for a coarse k-mesh by runs of r²SCAN."], "values": {"bulk_modulus_in_GPa": 211, "shear_modulus_in_GPa": 207, "Young's_modulus_in_GPa": 468}, "structure": {"cell": {"a": 5.971, "c": 11.81}, "sites": [["B", "18h", 0.1045, 0.8955, 0.3826], ["B", "18h", 0.1554, 0.8446, 0.5284], ["P", "6c", 0, 0, 0.0948]], "relaxed_in": "r²SCANh", "starting_structure": "a calculated one from the Materials Project"}, "notes_on_the_results": {"notes": ["Elastic constants in GPa (atoms relaxed under strains of about 1%, x along a and y in the plane of a and b): C₁₁ = 503, C₁₂ = 88.0, C₁₃ = 71.4, C₃₃ = 435, C₄₄ = 213, C₁₄ = −7.9.", "A polycrystal, by Hill's mean: bulk modulus 211 GPa, shear modulus 207 GPa, Young's modulus 468 GPa, Poisson's ratio 0.13.", "Held at r²SCANh's lattice and not its own, and with its atoms relaxed, r²SCAN gives a bulk modulus of 210 GPa and a shear modulus of 204 GPa."]}, "run_times": {"this_calculation": ["r²SCAN relaxation in a fixed cell for the elastic constants (14 atoms, 175 k-points, 3 steps): 5 s on 4 vCPUs (AMD EPYC).", "r²SCAN relaxation in a fixed cell for the elastic constants, 4 runs (14 atoms, 175 k-points): from 4 s (4 steps) to 8 s (5 steps) on 16 vCPUs (AMD EPYC), summing to 25 s.", "r²SCANh relaxation in a fixed cell for the elastic constants, 4 runs (14 atoms, 50 k-points, 3 steps): 6 to 7 s each on 16 vCPUs (AMD EPYC), summing to 27 s.", "r²SCAN single point for the elastic constants, 8 runs (14 atoms): from 3 s (50 k-points) to 5 s (175 k-points) on 4 vCPUs (AMD EPYC), summing to 31 s.", "Together these used 16 vCPU-minutes."]}}